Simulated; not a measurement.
{"formula": "TlAgMnCl5", "space_group": "P-1", "property": "Bader charges", "method": {"name": "r²SCAN+U+rVV10 (U = 1.7 eV on Mn), with Bader's analysis of the density", "program": "our DFT code", "known_error": "In our tests on over 100 crystals, our DFT code's and VASP's mean charges of an element differed by 0.01 e in the median, and by about 0.3 e at most, in perchlorates, where our DFT code's match a calculation with all the electrons."}, "notes": ["Sites are numbered by element in the order of the structure's list, and are given only where an element's atoms differ by 0.05 e or more.", "A Bader charge is not an oxidation state: in a salt it's usually smaller, and in an alloy it also counts how the atoms share the space.", "Our own script averages the atoms' charges, and gives any maximum of the density on a bond between two like atoms of a non-metal or metalloid to those atoms.", "The values leave out spin–orbit coupling.", "The remaining notes are on the crystal's structure and ground state.", "In our tests on five chlorides and bromides, the gap in r²SCAN with a U was up to 1.5 eV too narrow.", "r²SCAN+U+rVV10 can choose the wrong magnetic order, or give one to a crystal that really has none."], "caution": "The crystal's structure or ground state is in some doubt; see the notes after the results.", "structure": {"cell": {"a": 6.976, "b": 7.419, "c": 9.111, "alpha": 101.29, "beta": 103.22, "gamma": 115.1}, "sites": [["Tl", "2i", 0.2148, 0.5854, 0.8186], ["Ag", "1a", 0, 0, 0], ["Ag", "1h", 0.5, 0.5, 0.5], ["Mn", "2i", 0.4888, 0.1552, 0.678], ["Cl", "2i", 0.1696, 0.8226, 0.1464], ["Cl", "2i", 0.1871, 0.2009, 0.5105], ["Cl", "2i", 0.3069, 0.0877, 0.8773], ["Cl", "2i", 0.3086, 0.7754, 0.5265], ["Cl", "2i", 0.3133, 0.4423, 0.2071]], "relaxed_in": "r²SCAN+U+rVV10 (U = 1.7 eV on Mn)", "starting_structure": "a calculated one from the Alexandria database"}, "values": {"mean_charges_e": {"Tl": 0.8, "Ag": 0.8, "Mn": 1.48, "Cl": -0.62}, "charges_of_unlike_sites_e": {"Cl1": -0.61, "Cl2": -0.52, "Cl3": -0.63, "Cl4": -0.7, "Cl5": -0.61}, "mean_basin_volumes_Å3": {"Tl": 31.2, "Ag": 17.2, "Mn": 10.7, "Cl": 27.4}}, "ground_state": {"method": "r²SCAN+U+rVV10", "program": "our DFT code", "energy_above_hull_meV_per_atom": 49, "magnetic_order": "antiferromagnetic", "kind_of_order_is_decided_in_this_method": false}, "notes_on_the_results": {"notes": ["The remaining notes are on the crystal's structure and ground state.", "The crystal's relaxation began in space group C2/c with 16 atoms in the primitive cell, and didn't keep that symmetry.", "The magnetic order is undecided, since a start with parallel spins from this structure ends lower.", "Against the structure on which the magnetic orders were first compared, the lowest one's relaxation strains the crystal by up to 4.2% and shifts atoms by up to 1.20 Å.", "Relaxed from the crystal's structure, a start with parallel spins ends as low or lower, so the magnetic order is in doubt.", "The ground state's band edges weren't searched for again with spin–orbit coupling, so its gap with that may be too wide."]}, "run_times": {"this_property": ["Our DFT code, r²SCAN+U+rVV10 single point with Bader charges (32 atoms, 60 k-points, spin-polarised): 3.6 min on 16 vCPUs (Intel Xeon)."]}}